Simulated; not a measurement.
{"fragment": "Al(CH3)3", "formula": "AlC3H9", "face": "Cu(111)", "about": "Part of a network of reactions for the thermal atomic layer deposition of Cu on itself. The slab was cut from the crystal at rev-vdW-DF2's lattice (a = 3.608 Å), and is 6.2 Å thick, with its lowest 50% of atoms held. In rev-vdW-DF2's tests of this slab with Cl, CO and an adatom, a finer k-mesh than the energies' moved an energy of adsorption by up to 0.02 eV (1.4%), a wider cell (where the site was the same) by 0.03 eV (2.2%), and more held layers by 0.04 eV (3.0%), where the percentages are of those energies' mean size.", "method": "Plane-wave PAW DFT. rev-vdW-DF2 made the structures and vibrations, from starts that learned potentials proposed, and r²SCAN+rVV10, optB88-vdW and RPBE are single points on those structures. optB88-vdW is close kin to rev-vdW-DF2, so their agreement shows little, and RPBE has no dispersion, so it binds large fragments too weakly. A star marks what is adsorbed. Each fragment is alone in its cell on a clean face, where a film that grows is crowded and rough. Energies are electronic, with no zero-point energy unless they say so. The slab is Cu64, with its lowest 32 atoms held, in a cell of 0.90 nm² by 22.5 Å, with a dipole correction. Its k-mesh is 2×2 shifted for structures and 4×4 shifted for energies, which are extrapolated from a Gaussian smearing of 0.2 eV. Each energy had a search for lower electronic states. rev-vdW-DF2's also tested for a magnet, and the other methods have spin only where it found one. Free molecules and solids were relaxed in rev-vdW-DF2 too, in cells and meshes of their own, and each method has one cutoff for them and the slab. Atoms count as bonded within 1.22 times the sum of their covalent radii plus 0.1 Å, and hollows of different stacking aren't told apart. Wavenumbers are with the slab held still, so by the reduced mass the stretch of a bond to one of its atoms is too low, by up to about half where that atom is much the lighter.", "search": "The learned potential PET-MAD relaxed 112 starts, which were made by bringing the free molecule down onto the face, and as that could put its centre on the slab, 48 more that were docked. It then tried 64 changes to the lowest. Another learned potential relaxed 144 more starts. DFT relaxed 5 of the proposed structures.", "known_errors": ["Against 9 binding energies of H, O and small molecules on Ru, Rh and Ir, derived from measurements, the mean absolute error was 0.33 eV (29% of the mean size) in rev-vdW-DF2, 0.49 (43%) in r²SCAN+rVV10, 0.33 (29%) in optB88-vdW and 0.29 (25%) in RPBE. In rev-vdW-DF2, all of them were too strong. RPBE's error is mostly that of NH₃ and two alkanes, which it binds too weakly or not at all. In rev-vdW-DF2, 7 differences between them of over 0.2 eV (0.61 on average) were 25% off, and 100% had the right sign. So rev-vdW-DF2 missed our pass mark (0.2 eV and 25%, with differences under 50% off and 85% right in sign). Trends between faces are barely tested. No measured case had a halogen, a precursor or a large ligand, or was on Mo or a compound.", "In all 26 whole reactions that were checked against tabulated enthalpies (of metal halides, carbonyls and RuO₄), all four methods put the way from the gaseous precursor to the film too far uphill, by a mean 1.6 to 1.9 eV a molecule (47% to 57% of the mean size). Their spread doesn't show this error, and how it's shared among the steps is unknown.", "A random 75 early fragments were searched again, about three times as hard and from another seed. In rev-vdW-DF2 that found a state over 0.1 eV lower (3% of a mean formation energy) in 6 of them, by at most 0.8 eV. The larger ones among them had had about 50 to 65 starts on PET-MAD, where later ones have 112."], "adsorption_energy_eV": {"reaction": "Al(CH3)3(g) → Al(CH3)3*", "rev-vdW-DF2": -0.78, "r²SCAN+rVV10": -1.11, "optB88-vdW": -0.85, "RPBE": 0.27, "range": "1.38 eV, 183% of their mean size (0.33 eV without RPBE)", "signs": "differ, but only by RPBE's"}, "formation_energy_eV": {"reaction": "Al(solid) + 3 CH4(g) → Al(CH3)3* + 1.5 H2(g)", "rev-vdW-DF2": 1.23, "r²SCAN+rVV10": 1.07, "optB88-vdW": 0.97, "RPBE": 2.37, "range": "1.40 eV, 99% of their mean size (0.26 eV without RPBE)", "signs": "agree"}, "desorption": {"about": "Whole, by detailed balance with an ideal gas, assuming that every collision sticks with no barrier, on 15 sites a nm². It may react sooner. The adsorbate's atoms vibrate harmonically on a rigid slab, with imaginary modes and those under 50 cm⁻¹ raised to that, which understates the entropy of what is loosely bound.", "°C": [200, 300, 400], "rev-vdW-DF2_zero_point_change_on_adsorbing_eV": -0.01, "free_energy_of_adsorption_at_10_Pa_eV": {"rev-vdW-DF2": [0.44, 0.68, 0.93], "r²SCAN+rVV10": [0.11, 0.36, 0.6], "optB88-vdW": [0.37, 0.61, 0.86]}, "log10_rate_constant_per_s": {"rev-vdW-DF2": [8.6, 9.9, 10.8], "r²SCAN+rVV10": [5.1, 7.1, 8.4], "optB88-vdW": [7.9, 9.3, 10.3], "range": [3.5, 2.8, 2.4]}, "unbound_at_this_structure_or_too_weakly_bound_for_a_rate_in": ["RPBE"]}, "in_rev-vdW-DF2": {"bonded": "Al to 3 Cu", "bonds_to_the_slab_Å": {"Al1–Cu(s)": [2.71, 2.71, 2.71]}, "own_bonds_Å": {"Al1–C2": 2.0, "Al1–C6": 2.01, "Al1–C10": 2.0}, "bader_charge_e": 0.05, "bader_charges_e": {"Al1": 2.17, "C2": -0.69, "C6": -0.69, "C10": -0.69}, "work_function_eV": {"clean": 5.02, "with_it": 4.84}, "d_band_centre_of_the_bonded_atoms_when_clean_eV": -2.44, "largest_move_of_a_slab_atom_Å": 0.05, "wavenumbers_cm-1": "42 52 55 84 92 106 119 125 128 161 162 204 477 482 483 565 576 578 653 700 701 1144 1144 1159 1366 1374 1375 1383 1383 1399 2867 2868 2871 2961 2962 2962 3000 3001 3002", "poses_and_their_eV_above_it_on_the_structures_mesh": [["Al to 3 Cu; C to 1 Cu", -0.02], ["Al to 3 Cu", 0.0]], "structure_Å": "Al1 0.00 0.00 2.32; C2 -1.66 0.96 2.89; H3 -1.56 0.90 3.99; H4 -1.73 2.03 2.65; H5 -2.63 0.48 2.64; C6 1.67 0.96 2.88; H7 1.74 2.03 2.62; H8 1.55 0.91 3.98; H9 2.63 0.48 2.64; C10 0.01 -1.92 2.88; H11 -0.88 -2.53 2.63; H12 0.00 -1.80 3.99; H13 0.91 -2.51 2.65; Cu(s) 0.00 -1.47 0.04; Cu(s) -1.28 0.74 0.05; Cu(s) 1.27 0.74 0.04"}, "run_times": ["a search for a fragment's poses with the learned potential PET-MAD (77 atoms): 1,148 s on 16 vCPUs (Intel Xeon).", "relaxations with a learned potential, and not DFT (77 atoms): 22 s on one shared H100.", "rev-vdW-DF2 relaxation of a slab, 6 runs (64 to 77 atoms): 33 to 284 s each on 16 vCPUs (AMD EPYC, Intel Xeon).", "rev-vdW-DF2 single point on a slab, with a search for lower electronic states, 4 runs (64 to 77 atoms): 61 to 863 s each on 16 vCPUs (AMD EPYC, Intel Xeon).", "r²SCAN+rVV10 single point on a slab, with a search for lower electronic states, 2 runs (64 to 77 atoms): 156 to 202 s each on 16 vCPUs (AMD EPYC).", "optB88-vdW single point on a slab, with a search for lower electronic states, 2 runs (64 to 77 atoms): 51 to 140 s each on 16 vCPUs (AMD EPYC, Intel Xeon).", "RPBE single point on a slab, with a search for lower electronic states, 2 runs (64 to 77 atoms): 42 to 141 s each on 16 vCPUs (AMD EPYC, Intel Xeon).", "rev-vdW-DF2 force constants of an adsorbate by finite differences in the DFT code, 3 runs (77 atoms): 359 to 952 s each on 16 vCPUs (AMD EPYC, Intel Xeon)."]}